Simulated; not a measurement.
{"formula": "Y2Ni3Si2", "space_group": "C2/m", "property": "Bader charges", "method": {"name": "r²SCAN, with Bader's analysis of the density", "program": "our DFT code", "known_error": "In our tests on over 100 crystals, our DFT code's and VASP's mean charges of an element differed by 0.01 e in the median, and by about 0.3 e at most, in perchlorates, where our DFT code's match a calculation with all the electrons."}, "notes": ["Sites are numbered by element in the order of the structure's list, and are given only where an element's atoms differ by 0.05 e or more.", "A Bader charge is not an oxidation state: in a salt it's usually smaller, and in an alloy it also counts how the atoms share the space.", "Our own script averages the atoms' charges, and gives any maximum of the density on a bond between two like atoms of a non-metal or metalloid to those atoms.", "Electrons between the atoms, as in an electride, count as an atom's unless the density has a maximum there."], "structure": {"cell": {"a": 10.281, "b": 3.697, "c": 6.675, "beta": 117.51}, "sites": [["Y", "4i", 0.3677, 0, 0.2415], ["Ni", "2a", 0, 0, 0], ["Ni", "4i", 0.1451, 0, 0.4252], ["Si", "4i", 0.3569, 0, 0.7806]], "relaxed_in": "r²SCAN", "starting_structure": "a calculated one from the Alexandria database"}, "values": {"mean_charges_e": {"Y": 1.58, "Ni": -0.72, "Si": -0.49}, "charges_of_unlike_sites_e": {"Ni1": -0.61, "Ni2": -0.78}, "mean_basin_volumes_Å3": {"Y": 15.5, "Ni": 15.8, "Si": 17.0}}, "ground_state": {"method": "r²SCAN", "program": "our DFT code", "energy_above_hull_meV_per_atom": 65, "magnetic_order": "none"}, "notes_on_the_results": {"notes": ["The remaining notes are on the crystal's structure and ground state.", "Another structure of this formula, one built by analogy with a form of La₂Ni₃Si₂, in space group P2_1/c, lies 20 meV per atom below the crystal."]}, "run_times": {"this_property": ["Our DFT code, r²SCAN single point with Bader charges (7 atoms, 800 k-points): 17 s on 16 vCPUs (AMD EPYC)."]}}